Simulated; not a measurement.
{"formula": "AgSiTeO6", "space_group": "C2/c", "property": "effective masses", "method": {"name": "r²SCAN without spin–orbit coupling or phonons, as the bare bands' conductivity masses, averaged over each edge's carriers at 300 K", "program": "The DFT code and BoltzTraP2 26.3.1"}, "notes": ["A carrier's mass is the harmonic mean over directions.", "The distance to the next band is the least at one k-point, among the states within 0.1 eV of the edge.", "The moments are held in their order, which a real crystal may have lost at 300 K. Another order, even of nearly the same energy, can halve or double a heavy mass.", "The remaining notes are on the crystal's structure and ground state.", "r²SCAN can choose the wrong magnetic order, or give one to a crystal that really has none."], "caution": "Some of these results are doubtful; see the notes after them.", "values": {"electron_mass_mₑ": 4.5, "electron_masses_by_direction_mₑ": {"at 19° from [101]": 2.1, "at 17° from [10−1]": 8.8, "along b": 13}, "electron_density_of_states_mass_mₑ": 8.8, "effective_density_of_conduction_states_at_300_K_per_cm3": 6.5e+20, "distance_to_the_next_conduction_band_of_its_spin_eV": 0.0, "hole_mass_mₑ": 2.2, "hole_masses_by_direction_mₑ": {"at 2° from [10−1]": 1.3, "along b": 1.9, "at 24° from the normal to the bc plane": 15}, "hole_density_of_states_mass_mₑ": 3.3, "effective_density_of_valence_states_at_300_K_per_cm3": 1.5e+20, "distance_to_the_next_valence_band_of_its_spin_eV": 0.1}, "structure": {"cell": {"a": 4.928, "b": 8.588, "c": 9.678, "beta": 93.06}, "sites": [["Ag", "4a", 0, 0, 0], ["Si", "4e", 0, 0.3031, 0.25], ["Te", "4e", 0, 0.6387, 0.25], ["O", "8f", 0.1368, 0.4622, 0.3555], ["O", "8f", 0.1818, 0.1618, 0.3582], ["O", "8f", 0.216, 0.213, 0.8521]], "relaxed_in": "r²SCAN", "starting_structure": "a calculated one from the Alexandria database"}, "ground_state": {"method": "r²SCAN", "program": "dft", "energy_above_hull_meV_per_atom": 69, "magnetic_order": "antiferromagnetic", "kind_of_order_is_decided_in_this_method": false}, "notes_on_the_results": {"notes": ["The gap of these bands, 0.73 eV, is well under HSE06's, 2.11, so their edges may be other states than the real ones, or have other shapes.", "The magnetic cell is twice as large as the crystal's primitive cell. That folds the bands, so the next band can be the same one, brought from another wavevector.", "The remaining notes are on the crystal's structure and ground state.", "The crystal's relaxation began in space group P-31c with 18 atoms in the primitive cell, and didn't keep that symmetry.", "The magnetic order is undecided, since the states that were compared may fill their orbitals differently.", "Against the structure on which the magnetic orders were first compared, the lowest one's relaxation strains the crystal by up to 3.0% and shifts atoms by up to 0.28 Å.", "Without a U, the gap in r²SCAN of a compound with moments on an open d shell can be several times too narrow."], "on_the_method": {"known_error": "We have no test on magnets or on bands as narrow as its electrons', whose masses depend strongly on the functional, and whose real carriers often hop as small polarons."}}, "run_times": {"this_property": ["r²SCAN single point with band energies, 6 runs (36 atoms, 384 k-points, spin-polarised): from 98 s (bands at 5 k-points) to 4.3 min (bands at 320 k-points) on 16 vCPUs (AMD EPYC), summing to 18 min.", "BoltzTraP2, band interpolation and Boltzmann transport (36 atoms, 12 bands, 559 irreducible k-points): 26 s on 4 vCPUs (AMD EPYC).", "Together these used 4.8 vCPU-hours."]}}